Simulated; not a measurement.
{"step": "HI* → H* + I*", "covered_by": "I*, 8 in the cell, or 6.5 a nm²", "face": "tetragonal MoSi₂(112)", "about": "Part of a network of reactions for the thermal atomic layer deposition of MoSi2 on itself. The slab was cut from the crystal at rev-vdW-DF2's lattice (a = 3.215, c = 7.867 Å), and is 8.3 Å thick, with its lowest 57% of atoms held and Si outermost. In rev-vdW-DF2 it had the lowest surface energy of 19 endings of 9 low-index faces that aren't polar, each in its smallest cell, at chemical potentials midway between those of the film's equilibria with its two neighbouring solids. In rev-vdW-DF2's tests of this slab with Cl, CO and an adatom, a finer k-mesh than the energies' moved an energy of adsorption by up to 0.02 eV (1.8%), a wider cell (where the site was the same) by 0.03 eV (2.3%), and more held layers by 0.09 eV (7.4%), where the percentages are of those energies' mean size. Its outer atoms shift off their symmetric places, in patterns that lie within 0.02 eV a cell of one another. The film is taken to be this form of the crystal, though it may grow in another, or be amorphous.", "method": "Plane-wave PAW DFT in our DFT code. rev-vdW-DF2 made the structures and vibrations, from starts that learned potentials proposed, and r²SCAN+rVV10, optB88-vdW and RPBE are single points on those structures. optB88-vdW is close kin to rev-vdW-DF2, so their agreement shows little. RPBE has no dispersion, so it binds large fragments too weakly, to the slab and to each other. A star marks what is adsorbed. Energies are electronic, with no zero-point energy unless they say so. PET-MAD ran with D3 dispersion. The slab is Mo24Si60, with its lowest 48 atoms held, in a cell of 1.24 nm² by 27.5 Å, with a dipole correction. Its k-mesh is 2×2 shifted for structures and 3×3 for energies, which are extrapolated from a Gaussian smearing of 0.2 eV. Each energy had a search for lower electronic states. rev-vdW-DF2's also tested for a magnet, and the other methods have spin only where it found one. In a bond or a structure the slab's atoms are marked (s) and the layer's (l), and z is from the slab's highest atom under the layer alone. Atoms count as bonded within 1.22 times the sum of their covalent radii plus 0.1 Å, and hollows of different stacking aren't told apart. Wavenumbers are with the slab held still, so by the reduced mass the stretch of a bond to one of its atoms is too low, by up to about half where that atom is much the lighter. The layer is held still too, so the stretch of a heavy atom's bond to one of its light atoms can be several times too low. The layer's copies are spectators, and whatever the equation names is added to them. Every structure has that same count, which stay whole on the slab but are arranged anew, and its energy is taken against the layer alone, as its own search arranged it, which needn't be the lowest way. What is added can squeeze the spectators into the rest of a small cell, which can cost more than on a wide face at this coverage. Only a metal atom that is added, bare or in a complex, may bond to spectators, and not if one of its ligands is their like. Any other bond to one counts as another species, and so as another step. Whether such a layer would form, or last at a process's temperature, isn't tested here. Each reactant and product is at its lowest found, in a cell of its own with the whole layer.", "the_layer_alone_in_rev-vdW-DF2": {"copies_by_their_bonds": {"I to 1 Si": 6, "I to 1 Mo and 1 Si": 2}, "it_rebuilds_the_face": "It moves atoms of the slab by up to about 0.9 Å."}, "search": "The learned potential PET-MAD began 18 scans and 40 guesses with the bonds half made, tried tops in 112 further arrangements of the spectators, and refined the lowest. DFT tried 2 of its lowest paths, and a lower one may exist. Moves between sites, of the spectators too, are taken to be faster than the step.", "known_errors": ["Against 15 barriers of small molecules on Ru, Rh, Ir and NiAl, derived from measurements (three are those of functionals that match molecular beams, one of them RPBE), the mean absolute error was 0.41 eV (46% of the mean size) in rev-vdW-DF2, 0.50 (55%) in r²SCAN+rVV10, 0.35 (39%) in optB88-vdW and 0.16 (18%) in RPBE. On average rev-vdW-DF2 put the 7 from the gas 0.56 eV (77%) too low, the 5 splittings on the surface 0.29 eV (31%) too low and the 3 recombinations 0.28 eV (22%) too high. In rev-vdW-DF2, 29 differences between them of over 0.2 eV (0.87 on average) were 58% off, and 86% had the right sign. So rev-vdW-DF2 missed our pass mark (0.2 eV and 25%, with differences under 50% off and 85% right in sign). RPBE met it. Trends between faces are barely tested. No measured case had a halogen, a precursor or a large ligand, or was on Mo or a silicide.", "That check is of clean faces. Among spectators only two values were checked, water's binding among O on Ru and CO's barrier to burning among O on Rh (with 0.44 of a layer, against the measured 0.5), and the mean absolute error was 0.18 eV (20% of the mean size) in rev-vdW-DF2, 0.33 (37%) in r²SCAN+rVV10, 0.18 (21%) in optB88-vdW and 0.27 (30%) in RPBE. These are too few for a pass.", "A lower arrangement may exist. A fragment that is no step's reactant has seldom had such a start.", "Of 161 random states and tops on covered faces, a search twice as long from another seed found one lower by over 0.1 eV for 29 (18%), by 1.12 eV at most, and only a higher one for 25. It found one for 1 of the 2 that had none.", "In 14 random cases with no spin in the narrower cells, VASP's r²SCAN+rVV10 gave the saddles' heights over their two ends within 0.008 eV of this program's on average (1.0% of their mean size), and 0.04 eV at worst."], "outcome": "The top is a saddle that was converged on DFT's forces, with a negative curvature along its mode. DFT relaxations from its two sides gave the structures before and after it. Those could stop at 0.05 eV/Å, so either may be a shelf and no true minimum.", "top_above_the_reactants_eV": {"covered": {"rev-vdW-DF2": 0.31, "r²SCAN+rVV10": 0.42, "optB88-vdW": 0.4, "RPBE": 1.01, "range": "0.70 eV, 131% of their mean size (0.11 eV without RPBE)"}, "clean": {"rev-vdW-DF2": 0.05, "r²SCAN+rVV10": 0.07, "optB88-vdW": 0.07, "RPBE": 0.14}}, "top_above_the_free_molecule_eV": {"covered": {"rev-vdW-DF2": 0.03, "r²SCAN+rVV10": 0.11, "optB88-vdW": 0.06, "RPBE": 1.08, "range": "1.05 eV, 328% of their mean size (0.08 eV without RPBE)", "signs": "too near zero to tell"}, "clean": {"rev-vdW-DF2": -0.28, "r²SCAN+rVV10": -0.27, "optB88-vdW": -0.3, "RPBE": 0.2}}, "top_above_the_products_eV": {"covered": {"rev-vdW-DF2": 0.81, "r²SCAN+rVV10": 1.07, "optB88-vdW": 0.83, "RPBE": 0.75, "range": "0.32 eV, 37% of their mean size (0.26 eV without RPBE)"}, "clean": {"rev-vdW-DF2": 1.83, "r²SCAN+rVV10": 2.05, "optB88-vdW": 1.89, "RPBE": 1.96}}, "reaction_energy_eV": {"covered": {"rev-vdW-DF2": -0.49, "r²SCAN+rVV10": -0.66, "optB88-vdW": -0.42, "RPBE": 0.26, "range": "0.92 eV, 201% of their mean size (0.24 eV without RPBE)", "signs": "differ, but only by RPBE's"}, "clean": {"rev-vdW-DF2": -1.78, "r²SCAN+rVV10": -1.99, "optB88-vdW": -1.81, "RPBE": -1.82}}, "rise_of_the_top_from_the_clean_face_eV": {"rev-vdW-DF2": 0.31, "r²SCAN+rVV10": 0.38, "optB88-vdW": 0.36, "RPBE": 0.87, "range": "0.56 eV, 117% of their mean size (0.07 eV without RPBE)", "signs": "agree"}, "rates": {"about": "By transition-state theory, at kT/h over the highest in free energy of the top and the two sides, with no tunnelling, diffusion or count of equivalent paths. Where two fragments meet, a constant is per site, and is to be multiplied by both coverages. The adsorbate's atoms vibrate harmonically on a rigid slab, with imaginary modes and those under 50 cm⁻¹ raised to that, which understates the entropy of what is loosely bound. They leave out the layer's own vibrations and the entropy of its arrangements.", "°C": [200, 300, 400], "forward": {"rev-vdW-DF2_zero_point_change_to_the_top_eV": -0.08, "rev-vdW-DF2_prefactor_over_the_top_at_300_°C_per_s": "1.4e+12", "log10_rate_constant_per_s": {"rev-vdW-DF2": [9.7, 10.1, 10.5], "r²SCAN+rVV10": [8.6, 9.2, 9.7], "optB88-vdW": [8.7, 9.3, 9.8], "RPBE": [2.3, 4.0, 5.2], "range": [7.4, 6.1, 5.3], "range_without_RPBE": [1.1, 0.9, 0.8]}}, "backward": {"rev-vdW-DF2_zero_point_change_to_the_top_eV": -0.12, "rev-vdW-DF2_prefactor_over_the_top_at_300_°C_per_s": "2.4e+13", "log10_rate_constant_per_s": {"rev-vdW-DF2": [6.0, 7.4, 8.3], "r²SCAN+rVV10": [3.1, 5.0, 6.3], "optB88-vdW": [5.7, 7.2, 8.2], "RPBE": [6.5, 7.8, 8.7], "range": [3.4, 2.8, 2.4], "range_without_RPBE": [2.9, 2.4, 2.0]}}, "from_the_gas": {"about": "Of an ideal gas that is trapped at every collision, and then either leaves or takes this step, on 15 sites a nm². It assumes a free way to where the path begins, which may be a ready hole in the layer, so the real chance may be orders of magnitude lower.", "collisions_per_site_and_s_at_10_Pa": [7100.0, 6500.0, 6000.0], "log10_chance_per_collision_if_the_way_in_is_free": {"rev-vdW-DF2": [-2.3, -2.2, -2.1], "r²SCAN+rVV10": [-3.2, -2.9, -2.7], "optB88-vdW": [-2.6, -2.5, -2.4], "RPBE": [-13.5, -11.4, -10.0], "range": [11.2, 9.2, 7.9], "range_without_RPBE": [0.9, 0.7, 0.6]}}}, "in_rev-vdW-DF2": {"apart": {"HI*": "it lies clear of the slab", "H*": "H to 2 Si", "I*": "I to 1 Mo and 1 Si"}, "along_the_path": {"before": {"eV_against_the_top_on_the_structures_mesh": -0.14, "parting_I1–H2_Å": 1.64, "bonded": "it lies clear of the slab"}, "top": {"eV_against_the_top_on_the_structures_mesh": 0.0, "parting_I1–H2_Å": 1.91, "bonded": "no bond to the slab"}, "after": {"eV_against_the_top_on_the_structures_mesh": -0.52, "parting_I1–H2_Å": 3.02, "bonded": "I to 1 Si; H to 1 Mo and 1 Si"}}, "at_the_top": {"bonds_to_the_slab_Å": "none, and the nearest contact is 2.17 Å", "own_bonds_Å": {"I1–H2": 1.91}, "bader_charge_e": -0.28, "bader_charges_e": {"I1": -0.23, "H2": -0.05}, "work_function_eV": {"the_layer_alone": 5.12, "with_it": 5.1}, "wavenumbers_cm-1": "540i 64 69 106 485 577", "to_the_nearest_spectators_Å": ["I1–I(l) 3.69", "I1–I(l) 3.78", "I1–I(l) 3.87"], "structure_Å": "I1 0.00 0.00 2.30; H2 0.69 -0.92 0.78; I(l) -1.75 3.06 1.24; I(l) -1.81 -3.11 1.18; I(l) 1.98 3.32 2.53"}}, "doubts": ["Some of these results are doubtful; see the notes after them."], "notes_on_the_results": {"doubts": ["HI*, with the layer, moves an atom of the slab by about 0.89 Å, so it doesn't simply lie on the face as that was cut.", "In rev-vdW-DF2 4 of 5 starts of HI* on the clean face didn't stay as they were. The lowest of those became H* + I*, 1.69 eV below the given state, which may be short-lived.", "H*, with the layer, moves an atom of the slab by about 1.25 Å, so it doesn't simply lie on the face as that was cut.", "I*, with the layer, moves an atom of the slab by about 1.13 Å, so it doesn't simply lie on the face as that was cut.", "The top, with the layer, moves an atom of the slab by about 1.21 Å, so it doesn't simply lie on the face as that was cut."]}, "run_times": ["a search for a fragment's layers with the learned potential PET-MAD (102 atoms): 2,400 s on 16 vCPUs (AMD EPYC).", "anneals by molecular dynamics, and relaxations with a learned potential, and not DFT (92 atoms): 99 s on one shared H100.", "relaxations with a learned potential, and not DFT (92 atoms): 1 s on one shared H100.", "rev-vdW-DF2 relaxation of a slab in our DFT code, 5 runs (92 atoms): 79 to 107 s each on 16 vCPUs (AMD EPYC).", "rev-vdW-DF2 single point on a slab in our DFT code, with a search for lower electronic states, 4 runs (92 to 94 atoms): 23 to 333 s each on 16 vCPUs (AMD EPYC).", "a search for a fragment's poses with the learned potential PET-MAD (86 atoms): 153 s on 16 vCPUs (AMD EPYC).", "a search for a step's saddles with the learned potential PET-MAD, 2 runs (86 to 94 atoms): 786 to 3,414 s each on 16 vCPUs (AMD EPYC, Intel Xeon).", "a search for a fragment's poses among spectators with the learned potential PET-MAD (94 atoms): 730 s on 16 vCPUs (Intel Xeon).", "rev-vdW-DF2 search for a saddle and its ends in our DFT code, with the learned potential PET-MAD choosing the steps (94 atoms): 615 s on 16 vCPUs (AMD EPYC).", "r²SCAN+rVV10 single point on a slab in our DFT code, with a search for lower electronic states, 2 runs (92 to 94 atoms): 156 to 268 s each on 16 vCPUs (Intel Xeon).", "optB88-vdW single point on a slab in our DFT code, with a search for lower electronic states, 2 runs (92 to 94 atoms): 73 to 201 s each on 16 vCPUs (Intel Xeon).", "RPBE single point on a slab in our DFT code, with a search for lower electronic states, 2 runs (92 to 94 atoms): 49 to 146 s each on 16 vCPUs (AMD EPYC, Intel Xeon).", "rev-vdW-DF2 force constants of an adsorbate by finite differences in our DFT code (94 atoms): 182 s on 16 vCPUs (AMD EPYC)."]}